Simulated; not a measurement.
{"formula": "Pd8Au2Te", "space_group": "C2/m", "property": "electric field gradients and quadrupole couplings", "method": {"name": "r²SCAN", "program": "our DFT code", "known_error": "These runs use's own PAW data, which differ from the ground state's."}, "notes": ["The gradients are for atoms at rest. Vzz is the tensor's principal value of largest size. A coupling is the size of eQVzz/h, for the isotope's tabulated quadrupole moment Q (Stone, IAEA, INDC(NDS)-0833, 2021). A site's number counts its element's sites in the structure's order.", "Spin–orbit coupling is left out, which can move the gradients at and beside Au and Te. In our tests it moved some heavy elements' by next to nothing, and Bi's in Bi₂Se₃ by over half."], "caution": "Some of these results are doubtful; see the notes after them.", "structure": {"cell": {"a": 14.291, "b": 4.115, "c": 6.121, "beta": 103.31}, "sites": [["Pd", "4i", 0.0899, 0, 0.4516], ["Pd", "4i", 0.178, 0, 0.9088], ["Pd", "4i", 0.3579, 0, 0.8154], ["Pd", "4i", 0.4579, 0, 0.2704], ["Au", "4i", 0.2753, 0, 0.3596], ["Te", "2a", 0, 0, 0]], "relaxed_in": "r²SCAN", "starting_structure": "a calculated one from the Alexandria database"}, "values": {"sites": {"Pd1": {"Vzz_1e21_V_per_m2": 4.58, "asymmetry": 0.37, "isotope": "105Pd", "quadrupole_coupling_size_MHz": 73.0, "highest_NQR_line_MHz": 21.4}, "Pd2": {"Vzz_1e21_V_per_m2": 5.08, "asymmetry": 0.28, "isotope": "105Pd", "quadrupole_coupling_size_MHz": 81.1, "highest_NQR_line_MHz": 24.0}, "Pd3": {"Vzz_1e21_V_per_m2": -4.58, "asymmetry": 0.18, "isotope": "105Pd", "quadrupole_coupling_size_MHz": 73.1, "highest_NQR_line_MHz": 21.8}, "Pd4": {"Vzz_1e21_V_per_m2": -6.31, "asymmetry": 0.02, "isotope": "105Pd", "quadrupole_coupling_size_MHz": 101, "highest_NQR_line_MHz": 30.2}, "Au": {"Vzz_1e21_V_per_m2": -0.47, "asymmetry": 0.47, "Vzz_axis": "towards a neighbouring Pd", "isotope": "197Au", "quadrupole_coupling_size_MHz": 6.24, "highest_NQR_line_MHz": 3.24}, "Te": {"Vzz_1e21_V_per_m2": -5.19, "asymmetry": 0.71}}}, "ground_state": {"method": "r²SCAN", "program": "our DFT code", "energy_above_hull_meV_per_atom": 6, "magnetic_order": "none"}, "notes_on_the_results": {"notes": ["At Au, a coarser mesh of k-points changes the gradient by 17%.", "By Löwdin's projections in our DFT code, Au's d orbitals hold 9.73 electrons, and dxy + dx²−y² − (dxz + dyz)/2 − dz² is 0.00, with z along the axis of Vzz. These counts move charge from anions to cations, so they compare only between sites with like neighbours, and to about 0.03 electron. A positive imbalance makes Vzz more positive, but uneven p orbitals, which aren't counted, often outweigh it.", "The gradient at Pd1, Pd2, Pd3 and Pd4 is what is left of large parts that cancel. In our repeats of gradients over 0.3 × 10²¹ V/m² that passed our other checks, our DFT code's and VASP's sizes differed by over a quarter at 3 of 36 sites of Pd.", "The gradient at Au is less sure than the known error says. Those of linear gold(I) were 11 to 38% too small, and those of square-planar gold(III) up to 1.9 mm/s off, most of all where the measured one is near zero.", "At Pd1, Pd2, Pd3, Pd4 and Te, a coarser mesh of k-points may change the gradient by up to a quarter, or by 0.04 × 10²¹ V/m² where it is small."]}, "run_times": {"this_property": ["Our DFT code, r²SCAN single point with electric field gradients (11 atoms, 1,280 k-points): 38 s on 16 vCPUs (Intel Xeon).", "Our DFT code, r²SCAN single point with electric field gradients on a coarser k-mesh as a check (11 atoms, 540 k-points): 47 s on 4 vCPUs (Intel Xeon).", "Our DFT code, r²SCAN single point (11 atoms, 540 k-points): 17 s on 16 vCPUs (AMD EPYC).", "Together these used 18 vCPU-minutes."]}}